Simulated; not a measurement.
{"formula": "CaSnO3", "space_group": "Cmcm", "property": "electronic permittivity and Born charges", "method": {"name": "HSE06 perturbation theory, with the ions held, on the structure from r²SCAN", "program": "dft", "known_error": "In our tests of HSE06 on 19 crystals without moments, the electronic permittivity was typically 2% from the measured one, and at worst 35% too low."}, "notes": ["The indices and the reflectance, at normal incidence, hold well below the gap and above the vibrations, and the polarisability is by Clausius and Mossotti's relation. A single permittivity is a mean over directions, and the single index and the reflectance follow from the mean electronic permittivity. The principal indices are listed lowest first, and the birefringence is their spread.", "Tensors have x along a and y in the plane of a and b, and a Born tensor is that of the atom at its site's listed position, with a row for each direction of the field. An element's sites are numbered in the structure's order.", "The structure's stability wasn't tested in HSE06.", "The values leave out spin–orbit coupling.", "The remaining notes are on the crystal's structure and ground state.", "The gap in r²SCAN is typically 20 to 30% too narrow, by our tests."], "caution": "Some of these results are doubtful; see the notes after them.", "structure": {"cell": {"a": 3.124, "b": 10.351, "c": 7.534}, "sites": [["Ca", "4c", 0, 0.2571, 0.25], ["Sn", "4a", 0, 0, 0], ["O", "4c", 0, 0.9218, 0.25], ["O", "8f", 0, 0.3699, 0.5558]], "relaxed_in": "r²SCAN", "starting_structure": "a calculated one from the Open Quantum Materials Database"}, "values": {"electronic_permittivity": 3.75, "refractive_index": 1.94, "principal_refractive_indices": [1.907, 1.911, 1.992], "birefringence": 0.085, "reflectance_below_the_gap": 0.102, "electronic_polarisability_Å3_per_formula_unit": 6.96, "electronic_permittivity_tensor": [[3.97, 0, 0], [0, 3.64, 0], [0, 0, 3.65]], "born_charges_e": [{"site": "Ca", "mean": 2.5, "tensor": [[2.35, 0, 0], [0, 2.83, 0], [0, 0, 2.32]]}, {"site": "Sn", "mean": 4.0, "tensor": [[4.59, 0, 0], [0, 3.31, -0.24], [0, -0.52, 4.11]]}, {"site": "O1", "mean": -2.16, "tensor": [[-1.79, 0, 0], [0, -1.94, 0], [0, 0, -2.74]]}, {"site": "O2", "mean": -2.17, "tensor": [[-2.57, 0, 0], [0, -2.1, 0.2], [0, 0.24, -1.84]]}]}, "ground_state": {"method": "r²SCAN", "program": "dft", "energy_above_hull_meV_per_atom": 33, "magnetic_order": "none"}, "notes_on_the_results": {"notes": ["Those differ slightly, which adds to the error of any difference between the runs, and can by itself fail a check.", "The field's first k-mesh was too coarse, so HSE06's response is from a finer one.", "The remaining notes are on the crystal's structure and ground state.", "The crystal lies 33 meV per atom above another structure of this formula, a measured one (COD 9015404) in space group Pnma."]}, "run_times": {"this_property": ["HSE06 single point (10 atoms, 24 k-points): 6 s on 16 vCPUs (Intel Xeon).", "HSE06 DFPT permittivity and Born charges with their ground state (10 atoms, 24 k-points): 94 s on 16 vCPUs (Intel Xeon).", "HSE06 DFPT permittivity and Born charges with their ground state (10 atoms, 96 k-points, further k-points of its own for the field's response): 88 s on 16 vCPUs (Intel Xeon).", "Together these used 50 vCPU-minutes."]}}